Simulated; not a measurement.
{"formula": "KLi2CeBr6", "space_group": "R3", "property": "Bader charges", "method": {"name": "r²SCAN+U (U = 1 eV on Ce), with Bader's analysis of the density", "program": "our DFT code", "known_error": "In our tests on over 100 crystals, our DFT code's and VASP's mean charges of an element differed by 0.01 e in the median, and by about 0.3 e at most, in perchlorates, where our DFT code's match a calculation with all the electrons."}, "notes": ["A Bader charge is not an oxidation state: in a salt it's usually smaller, and in an alloy it also counts how the atoms share the space.", "Our own script averages the atoms' charges, and gives any maximum of the density on a bond between two like atoms of a non-metal or metalloid to those atoms.", "The remaining notes are on the crystal's structure and ground state.", "In our tests on UO₂, CeO₂ and CeF₃, the gap in r²SCAN+U was about 1 to 3 eV too narrow (against the measured gaps in Chen and Kaltsoyannis, J. Phys. Chem. C 126, 11426, 2022; Lukens et al., Chemical Science, 2023; and Itoh et al., Journal of Luminescence, 2009).", "r²SCAN+U can choose the wrong magnetic order, or give one to a crystal that really has none."], "caution": "The crystal's structure or ground state is in some doubt; see the notes after the results.", "structure": {"cell": {"a": 7.338, "c": 19.649}, "sites": [["K", "3a", 0, 0, 0], ["Li", "3a", 0, 0, 0.2108], ["Li", "3a", 0, 0, 0.7172], ["Ce", "3a", 0, 0, 0.5184], ["Br", "9b", 0.0003, 0.3628, 0.4548], ["Br", "9b", 0.0827, 0.7437, 0.2848]], "relaxed_in": "r²SCAN+U (U = 1 eV on Ce)", "starting_structure": "a calculated one from the Alexandria database"}, "values": {"mean_charges_e": {"K": 0.86, "Li": 0.92, "Ce": 2.01, "Br": -0.78}, "mean_basin_volumes_Å3": {"K": 21.9, "Li": 4.2, "Ce": 21.7, "Br": 41.7}}, "ground_state": {"method": "r²SCAN+U", "program": "our DFT code", "energy_above_hull_meV_per_atom": 45, "magnetic_order": "ferromagnetic", "kind_of_order_is_decided_in_this_method": false}, "notes_on_the_results": {"notes": ["The remaining notes are on the crystal's structure and ground state.", "The magnetic order is undecided, since the lowest states are too close to rank with confidence. The spins lie 7.3 Å or more apart and hardly couple, so they would be paramagnetic at all but the lowest temperatures."]}, "run_times": {"this_property": ["Our DFT code, r²SCAN+U single point with Bader charges (10 atoms, 128 k-points, spin-polarised): 27 s on 16 vCPUs (Intel Xeon)."]}}